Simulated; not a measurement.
{"formula": "Y2Ni5P3", "space_group": "Cmc2_1", "property": "relaxed structure and formation energy", "method": {"name": "r²SCAN", "program": "dft", "known_error": "On compounds other than oxides and halides in our tests, it missed measured formation enthalpies by 0.06 eV per atom and volumes by 1.6% on average. Its competing phases and elements may have used any of our builds. Put on one zero, their energies agreed within 0.13 meV per atom in nine of ten, but about one magnetic run in fifty ended in another state."}, "notes": ["A learned potential took the relaxation's first steps, and DFT finished it. No distortion of lower symmetry was looked for, except any that an order of spins or orbitals brings, so the crystal may be unstable against one.", "The hull is built from a list of measured and predicted phases of these elements, in the same method. Most of those were relaxed by a learned potential and then loosely by DFT, which in a few left the potential's cell as it was.", "In our tests the cohesive energies of 22 transition metals missed by 0.4 eV per atom on average, and a compound carries its elements' errors in proportion.", "The states at the Fermi level are averaged over about 0.1 eV.", "A label such as Y1 counts that element's sites, in the structure's order.", "The formation energy is relative to hcp Y (ferromagnetic in r²SCAN, unlike the real metal; the moments lower that metal by about 40 meV per Y atom), ferromagnetic fcc Ni and black P (measured enthalpies usually start from red P or else from white P, which lies higher).", "Our list of phases has no other structure of this formula, so none was compared."], "structure": {"cell": {"a": 3.748, "b": 23.11, "c": 6.662}, "sites": [["Y", "4a", 0, 0.0503, 0], ["Y", "4a", 0, 0.3412, 0.1654], ["Ni", "4a", 0, 0.0674, 0.5847], ["Ni", "4a", 0, 0.2137, 0.9808], ["Ni", "4a", 0, 0.2191, 0.3585], ["Ni", "4a", 0, 0.3467, 0.6695], ["Ni", "4a", 0, 0.4434, 0.8434], ["P", "4a", 0, 0.1231, 0.3316], ["P", "4a", 0, 0.2528, 0.6714], ["P", "4a", 0, 0.4698, 0.1857]], "relaxed_in": "r²SCAN", "before_relaxation": {"source": "a calculated one from the Alexandria database", "space_group": "Cmc2_1", "cell": {"a": 3.771, "b": 23.233, "c": 6.721}, "sites": [["Y", "4a", 0, 0.05, 0], ["Y", "4a", 0, 0.3409, 0.1627], ["Ni", "4a", 0, 0.0679, 0.5867], ["Ni", "4a", 0, 0.2135, 0.9779], ["Ni", "4a", 0, 0.2187, 0.3557], ["Ni", "4a", 0, 0.3471, 0.6674], ["Ni", "4a", 0, 0.4437, 0.8445], ["P", "4a", 0, 0.1225, 0.3299], ["P", "4a", 0, 0.2527, 0.6685], ["P", "4a", 0, 0.4695, 0.1881]]}}, "values": {"formation_energy_eV_per_atom": -0.931, "energy_above_hull_meV_per_atom": 77, "cohesive_energy_eV_per_atom": 5.1, "band_gap_eV": 0.0, "states_at_fermi_level_per_eV_per_atom": 0.48, "unenhanced_sommerfeld_coefficient_mJ_per_K2_per_mol_of_atoms": 1.14, "density_g_per_cm3": 6.49, "volume_Å3_per_atom": 14.43, "magnetic_order": "none", "dimensions_of_bonding": 3, "is_polar": true, "nearest_neighbours_Å": {"Ni–P": 2.12, "Y–P": 2.78}, "neighbours": {"Y1": "5 P (1 at 2.78, 2 at 2.85 and 2 at 2.92 Å) and 8 Ni at 2.78 to 3.27 Å", "Y2": "5 P (2 at 2.87, 1 at 2.97 and 2 at 3.02 Å) and 11 Ni at 2.87 to 3.36 Å", "Ni1": "3 P (1 at 2.12 and 2 at 2.17 Å), 2 Ni at 2.48 Å and 4 Y (1 at 2.78, 1 at 2.79 and 2 at 2.87 Å)", "Ni2": "3 P (1 at 2.25 and 2 at 2.39 Å), 5 Ni (1 at 2.52, 2 at 2.57 and 2 at 2.65 Å) and 3 Y (2 at 3.09 and 1 at 3.19 Å) [1 more P at 3.14 Å]", "Ni3": "4 P (2 at 2.23 and 2 at 2.34 Å), 5 Ni (1 at 2.52, 2 at 2.57 and 2 at 2.72 Å) and 3 Y at 3.10 Å [NiP₄ tetrahedron, angles 104 to 115°]", "Ni4": "3 P (1 at 2.17 and 2 at 2.27 Å), 5 Ni (1 at 2.52, 2 at 2.65 and 2 at 2.72 Å) and 4 Y (2 at 3.23, 1 at 3.31 and 1 at 3.36 Å)", "Ni5": "4 P (1 at 2.27, 1 at 2.36 and 2 at 2.42 Å), 3 Ni (2 at 2.48 and 1 at 2.52 Å) and 5 Y (2 at 2.96, 1 at 3.19 and 2 at 3.27 Å)", "P1": "6 Ni at 2.12 to 2.42 Å and 3 Y (1 at 2.78 and 2 at 3.02 Å)", "P2": "7 Ni at 2.17 to 2.39 Å and 2 Y at 2.87 Å", "P3": "4 Ni (2 at 2.17, 1 at 2.27 and 1 at 2.36 Å) and 5 Y (2 at 2.85, 2 at 2.92 and 1 at 2.97 Å)"}, "shortest_distances_of_other_pairs_Å": {"Y–Y": 3.75}, "lowest_mixture_of_other_formulas": [{"formula": "Y2Ni7P4", "space_group": "Pmn2_1", "share_of_atoms": 0.65, "formation_energy_eV_per_atom": -0.935, "structure_is_by_analogy": true}, {"formula": "YNiP", "space_group": "P6_3/mmc", "share_of_atoms": 0.3, "formation_energy_eV_per_atom": -1.334, "structure_is_from": "the Materials Project"}, {"formula": "Ni", "share_of_atoms": 0.05}], "energy_above_that_mixture_meV_per_atom": 77}, "notes_on_the_results": {"notes": ["Through its 5 P, Y1 shares edges with 4 Y and 6 Ni, and corners with 10 Y (Y–P–Y 83 to 147°) and 10 Ni. Through its 5 P, Y2 shares a face with 1 Ni, edges with 2 Y and 7 Ni, and corners with 6 Y (Y–P–Y 83 to 139°) and 13 Ni. Through its 3 to 4 P, each Ni shares a face with 0 to 1 Y, edges with 1 to 4 Y and 2 to 5 Ni, and corners with 3 to 6 Y and 7 to 13 Ni (Ni–P–Ni 71 to 148°).", "No lower state came from starting with parallel or opposed spins."]}, "run_times": {"relaxation_and_ground_state": ["The learned potential PET-OMat, first guess at the structure, which DFT may not use (20 atoms): 8 s on 4 vCPUs (AMD EPYC).", "r²SCAN single point, 2 runs (20 atoms): 49 s (120 k-points, light settings) and 54 s (36 k-points, spin-polarised) on 4 vCPUs (Intel Xeon).", "r²SCAN single point, 13 runs (20 atoms): from 12 s to 46 s (both of those: 120 k-points, spin-polarised, light settings) on 16 vCPUs, summing to 6.6 min.", "r²SCAN relaxation (20 atoms, 144 k-points, 5 steps): 38 s on 16 vCPUs (Intel Xeon).", "r²SCAN single point with band energies (20 atoms, 240 k-points, bands at 174 k-points): 58 s on 16 vCPUs (Intel Xeon).", "Together these used 2.3 vCPU-hours."]}}